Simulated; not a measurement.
{"formula": "KPuTeCl2", "space_group": "Cmcm", "property": "magnetic ground state among collinear orders", "method": {"name": "r²SCAN+rVV10", "program": "dft", "known_error": "On compounds of Ce, Yb and the actinides in our tests, it told rightly whether a magnet has a net moment or is an antiferromagnet in 29 of 41, and gave moments to 30 of 43 that have no magnetic order."}, "notes": ["The moments are spins alone, and a site's is that within a sphere whose radius is about 0.4 of its atom's shortest bond.", "The values with spin–orbit coupling rest on a further run, with no atom moved and the spins started along c. All the others leave it out. A small change in an actinide's spin doesn't show that the coupling matters little.", "The polarisation is averaged over about 0.1 eV.", "A partly filled 5f shell has several states in r²SCAN, and a calculation can end in one that is up to 0.1 eV per atom above the lowest, with another gap and another ranking of the magnetic orders.", "The moments on plutonium are the spins alone, without the orbital moment, which opposes the spin and is usually as large or larger. The real moments on plutonium, and their order, may be quite different, or they may vanish. With five 5f electrons plutonium's real moment is about 1 μB at most, and with six it is zero, so a larger spin here doesn't mean a larger real moment.", "Without a U, r²SCAN+rVV10 can turn an insulating oxide or halide with moments into a metal.", "r²SCAN+rVV10 can give a metal moments that are too large, or that the real one lacks, and can choose the wrong order."], "caution": "Some of these results are doubtful; see the notes after them.", "structure": {"cell": {"a": 4.454, "b": 16.567, "c": 8.815}, "sites": [["K", "4c", 0, 0.279, 0.25], ["Pu", "4a", 0, 0, 0], ["Te", "4c", 0, 0.5118, 0.25], ["Cl", "8f", 0, 0.1609, 0.5281]], "relaxed_in": "r²SCAN+rVV10", "starting_structure": "a calculated one from the Alexandria database"}, "values": {"magnetic_order": "ferromagnetic", "kind_of_order_is_decided_in_this_method": false, "net_moment_μB_per_formula_unit": 5.0, "magnetisation_T": 0.36, "site_moments_μB": {"Pu": 4.68, "Te": -0.1}, "spin_polarisation_at_fermi_level_percent": 100, "whole_band_gap_of_the_insulating_spin_eV": 2.27, "with_spin_orbit": {"sizes_of_spin_moments_μB": {"Pu": 4.49}, "net_spin_moment_μB_per_formula_unit": 4.85}, "without_it_on_the_same_k_points": {"sizes_of_spin_moments_μB": {"Pu": 4.68}, "net_spin_moment_μB_per_formula_unit": 5.0}, "list_of_orders": [{"order": "spins opposed in none of the Pu–Pu pairs at 4.41 Å, none at 4.45 Å, none at 6.27 Å and all at 8.58 Å", "energy_meV_per_magnetic_atom": -10.3}, {"order": "parallel spins", "energy_meV_per_magnetic_atom": 0}, {"order": "spins opposed in none of the Pu–Pu pairs at 4.41 Å, all at 4.45 Å, all at 6.27 Å and half at 8.58 Å", "energy_meV_per_magnetic_atom": 6.4}, {"order": "spins opposed in half of the Pu–Pu pairs at 4.41 Å, none at 4.45 Å, half at 6.27 Å and none at 8.58 Å", "energy_meV_per_magnetic_atom": 8.7}]}, "ground_state": {"method": "r²SCAN+rVV10", "program": "dft", "energy_above_hull_meV_per_atom": 60}, "notes_on_the_results": {"notes": ["By their coarse meshes of k-points, the list's energies can be several meV off.", "The magnetic order is undecided, since the lowest states are too close to rank with confidence. One of them has opposed spins and no net moment, and the values are for another. The pairs that Te bridges at over 140° are Pu–Te–Pu at 6.27 Å (173°).", "This is the lowest state found from nine collinear starts. The list's distances and energies, per Pu, are from rougher runs with fewer k-points, on the structure relaxed from parallel spins. With the full k-points, and relaxed only where that promised a gain, the best other state lies 0.1 meV per Pu higher. The list leaves out further states, from +8.8 up.", "The rougher runs and the final ones disagree by far more than their k-points explain, so they probably reached different fillings of the orbitals. So the differences from parallel spins in the list aren't couplings of the spins, and the order is in doubt.", "It is a half-metal, with its gap in the minority spin. DFT can miss strong correlation in the 5f bands of plutonium, so the real states at the Fermi level may be quite different.", "Spin–orbit coupling takes the ground state's density of states at the Fermi level from 0.07 to 0.27 per eV per atom."]}}